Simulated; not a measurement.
{"formula": "Mg2Al3Si2", "space_group": "C2/m", "property": "optical response and colour of a metal", "method": {"name": "r²SCAN", "program": "dft", "known_error": "In our tests on 21 metals, its reflectance near 633 nm missed the measured one by 4 percentage points in the median, but by 19 to 28 in copper, TiN and AuAl₂, and in an earlier test by 38 in VN."}, "notes": ["The spectrum is that of independent particles, without local fields or spin–orbit coupling. The free electrons' damping isn't calculated, but taken as 0.1 eV. The transitions between bands are smeared by 0.1 eV, and their lifetimes, which would smooth peaks and dips, are left out.", "A reflectance is a flat surface's at normal incidence, and the colour is that of its mirror reflection in daylight. They and ε are means over polarisations. The film is free-standing and has that mean ε, and the sunlight is AM1.5G. The sphere is far smaller than the wavelength, and a value for a range is a mean over photon energy. The dip is the lowest clear local minimum from 390 to 750 nm, and its place is only rough.", "The lowest plasmon is taken as the first energy at which ε₁ rises through zero with an ε₂ under 2, or under 5 if that zero is sharp. The strongest peak of energy loss can lie far higher. Over 8 eV ε₁ often grazes zero, so the plasmon can be many eV wide, and another zero could have counted. Its energy hasn't been tested against measurement."], "values": {"unscreened_plasma_energy_of_free_electrons_eV": 6.49, "least_unscreened_plasma_energy_over_polarisations_eV": 5.13, "polarisation_of_plasmon_and_onset": "in the direction in which the crystal conducts best", "lowest_plasmon_eV": 15.47, "interband_onset_eV": null, "reflectance_percent": {"450 nm": 71, "550 nm": 69, "633 nm": 72, "650 nm": 72}, "permittivity_at_633_nm": {"ε1": -20, "ε2": 38}, "dip_in_reflectance": {"wavelength_nm": 510, "reflectance_percent": 66}, "interband_ε2": {"0.5 eV": 71, "0.75 eV": 57, "1 eV": 48, "1.25 eV": 47, "1.5 eV": 57, "2 eV": 36, "3 eV": 22, "5 eV": 4.2}, "plasmonic_quality_−ε1/ε2_at_633_nm": 0.53, "colour_CIELAB": {"L*": 87, "a*": 4, "b*": -1, "C*": 4}, "sunlight_absorbed_by_an_opaque_piece_percent": 27, "daylight_through_a_10_nm_film_percent": 12, "width_of_hyperbolic_range_eV": 0.0, "absorption_of_a_small_sphere_in_water_um2_per_um3": {"400 to 700 nm": 8.3, "700 to 1350 nm": 2.6}, "mean_interband_ε2_from_800_to_2500_nm": 54}, "structure": {"cell": {"a": 9.669, "b": 3.963, "c": 6.53, "beta": 100.43}, "sites": [["Mg", "4i", 0.3714, 0, 0.6679], ["Al", "2a", 0, 0, 0], ["Al", "4i", 0.3149, 0, 0.1245], ["Si", "4i", 0.0901, 0, 0.6453]], "relaxed_in": "r²SCAN", "starting_structure": "a calculated one from the Alexandria database"}, "ground_state": {"method": "r²SCAN", "program": "dft", "energy_above_hull_meV_per_atom": 134, "magnetic_order": "none"}, "notes_on_the_results": {"notes": ["The free electrons' plasma energy is 6.49 eV (7.1 along b, 7.1 at 17° from a and 5.1 at 28° from c). The plasmon is given for light polarised in the direction in which the crystal conducts best. That polarisation's ε₁ first rises through zero at 2.37 eV, but with an ε₂ of 17 that is too damped to count as a plasmon. The lowest zero that is sharp, or has little loss, is the plasmon at 15.47 eV.", "Up to 8 eV, the mean ε₂ of the transitions between bands has a local peak of 57 at 1.5 eV. For light polarised in the direction in which the crystal conducts best, the ε₂ of the transitions between bands is already over 1 at 0.3 eV, the lowest energy that is looked at, so no onset is given. A clear window, in which it stays under 1 just above the plasmon, is looked for only where the plasmon lies under 5 eV.", "At 633 nm, by axis, ε is −32 + 65i at 34° from c, −18 + 28i at 23° from a and −11 + 22i along b. Depending on the polarisation, the reflectance runs from 66 to 78%, a contrast of 12 points.", "The absorption of a small sphere of it in water has no strong, clear peak between 0.5 and 5 eV, but rises to 51 μm² per μm³ by 5 eV. The sphere's plasmon needs ε₁ near −3.5 and a small ε₂.", "From 0.60 eV to 1.55 eV, ε₁ is negative for one polarisation and positive for another, and that is the widest of several such stretches. But to count as hyperbolic it has to be larger in size than ε₂ in both, and no such range is 0.05 eV wide. Within that stretch it comes nearest at 1.24 eV, where ε is −23 + 34i along b and 40 + 65i at 39° from c."]}, "run_times": {"this_property": ["r²SCAN single point with independent-particle optics (7 atoms, 576 k-points, 58 bands, k·p interpolation between the k-points): 78 s on 4 vCPUs (AMD EPYC)."]}}